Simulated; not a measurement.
{"formula": "Ga2Te3", "space_group": "Cc", "property": "point defect", "of": {"defect": "I on Te's site", "site": ["Te", "4a", 0.1275, 0.4176, 0.3581]}, "method": {"name": "HSE06 supercell at one k-point, with the atoms held where r²SCAN+rVV10 left them after a search in PBEsol, and corrected for its size", "program": "VASP 6.6.1, with our DFT code for the band gap and the permittivities, and pydefect 0.10.1 for the correction", "known_error": "Twenty donors' levels were 0.13 eV from measured ones on average, but the eight deeper than 0.1 eV were 0.3 off and the worst 1.2."}, "notes": ["Charges from +1 to −1 were calculated, in a supercell of 50 atoms whose images lie 11.7 Å apart. There, at one mean-value k-point, away from Γ, VASP relaxed 13 defect structures with PBEsol, and then, with r²SCAN+rVV10, the best at each charge that the defect held. A relaxation stops, often at its first step in the second functional, once it is predicted to gain under 4 meV more in the first or 8 meV in the second, and that gain is counted. One that runs out of steps may have up to 50 meV left. The size correction (after Kumagai and Oba) uses a static permittivity of 12.0 to 15.3 by axis. Of three sites it is on the one that is lowest at a charge of +1, by 0.44 and 0.47 eV in PBEsol. Its other charges were started only there, and on another site its levels may differ.", "Only the nearest neighbours are listed, so longer bonds may be left out.", "The remaining notes are on the crystal's structure and ground state.", "Without spin–orbit coupling, a narrow gap in r²SCAN+rVV10 of a compound of Sb, Te, Hg or Tl can be too wide as well as too narrow.", "With spin–orbit coupling a gap in r²SCAN+rVV10 is usually too narrow, so it needn't be nearer the real one than the gap without."], "structure": {"cell": {"a": 7.231, "b": 12.634, "c": 7.21, "beta": 108.83}, "sites": [["Ga", "4a", 0, 0.0866, 0], ["Ga", "4a", 0.0283, 0.2497, 0.5032], ["Te", "4a", 0.1275, 0.4176, 0.3581], ["Te", "4a", 0.1384, 0.2637, 0.8915], ["Te", "4a", 0.1697, 0.0772, 0.3873]], "relaxed_in": "r²SCAN+rVV10", "starting_structure": "a calculated one from the Materials Project"}, "values": {"host_band_gap_eV": 1.35, "stable_charges": [1, -1], "further_charges_may_be_stable": true, "transition_levels": [{"charges": "+1/-1", "above_valence_band_eV": 1.15, "below_conduction_band_eV": 0.2}]}, "ground_state": {"method": "r²SCAN+rVV10", "program": "our DFT code", "energy_above_hull_meV_per_atom": 0, "magnetic_order": "none"}, "notes_on_the_results": {"notes": ["VASP then ran HSE06 on three of the defect's structures and on the perfect cell, with the atoms held. Those are the states that were stable in r²SCAN or might become so, and the hybrid hasn't tested any other charge. The valence-band top is the perfect cell's highest level, moved by r²SCAN's step from its k-point to the true top, and the gap of 1.3 eV is HSE06's by our DFT code. These values leave out spin–orbit coupling, which narrows the ground state's gap by 0.16 eV.", "As the Fermi level rises through the gap, the defect's charge goes from +1 to −1. (+1/−1) lies 1.15 eV above the valence-band top and 0.20 eV below the conduction-band bottom. It takes more than one electron at once, but there the charge 0 lies 0.04 eV higher, so near that a negative U isn't shown.", "Counting from the valence-band top, the study from r²SCAN+rVV10's energies, in the same gap, has (+1/0) at 1.08 eV; (0/−1) at 1.11 eV.", "At a charge of +1, it has 2 Ga at 2.68 to 2.72 Å, where Te had 2 Ga at 2.56 Å. At a charge of −1, it has 2 Ga at 2.58 to 3.07 Å, where Te had 2 Ga at 2.56 Å, and lies 0.7 Å off the site."]}, "run_times": {"this_property": ["Our DFT code, r²SCAN single point, 2 runs (10 atoms): 14 s (36 k-points) and 27 s (5×5×5 k-mesh) on 4 vCPUs (AMD EPYC).", "Our DFT code, r²SCAN single point with band energies (10 atoms, 36 k-points, bands at 79 k-points): 18 s on 16 vCPUs (AMD EPYC).", "Our DFT code, r²SCAN single point with band energies, 3 runs (10 atoms): from 18 s (4×4×4 k-mesh, bands at 4 k-points) to 26 s (36 k-points, bands at 46 k-points) on 4 vCPUs (AMD EPYC), summing to 68 s.", "Our DFT code, HSE06 single point with band energies (10 atoms, 60 k-points, bands at 5 k-points): 5.0 min on 16 vCPUs (AMD EPYC).", "Our DFT code, r²SCAN DFPT Γ-point phonons, permittivity and Born charges with their ground state (10 atoms, 80 k-points, 6×6×6 k-mesh for the density and further k-points of its own for the field's response): 3.9 min on 16 vCPUs (AMD EPYC).", "pydefect, finite-size charge corrections, 14 runs: 2 to 3 s each on 4 vCPUs (AMD EPYC), summing to 37 s.", "Its runs, timed or not, include those on the perfect crystal, and the semilocal search for the defect's structures."]}}